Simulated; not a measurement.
{"formula": "CaPdGaGe2", "space_group": "I4mm", "property": "Bader charges", "method": {"name": "r²SCAN, with Bader's analysis of the density", "program": "our DFT code", "known_error": "In our tests on over 100 crystals, our DFT code's and VASP's mean charges of an element differed by 0.01 e in the median, and by about 0.3 e at most, in perchlorates, where our DFT code's match a calculation with all the electrons."}, "notes": ["A Bader charge is not an oxidation state: in a salt it's usually smaller, and in an alloy it also counts how the atoms share the space.", "Our own script averages the atoms' charges, and gives any maximum of the density on a bond between two like atoms of a non-metal or metalloid to those atoms.", "Electrons between the atoms, as in an electride, count as an atom's unless the density has a maximum there."], "structure": {"cell": {"a": 4.392, "c": 10.239}, "sites": [["Ca", "2a", 0, 0, 0], ["Pd", "2a", 0, 0, 0.3641], ["Ga", "2a", 0, 0, 0.6025], ["Ge", "4b", 0, 0.5, 0.2495]], "relaxed_in": "r²SCAN", "starting_structure": "a calculated one from the Open Quantum Materials Database"}, "values": {"mean_charges_e": {"Ca": 1.44, "Pd": -0.9, "Ga": -0.06, "Ge": -0.24}, "mean_basin_volumes_Å3": {"Ca": 14.6, "Pd": 22.7, "Ga": 19.4, "Ge": 21.1}}, "ground_state": {"method": "r²SCAN", "program": "our DFT code", "energy_above_hull_meV_per_atom": 68, "magnetic_order": "none"}, "run_times": {"this_property": ["Our DFT code, r²SCAN single point with Bader charges (5 atoms, 864 k-points): 23 s on 4 vCPUs (AMD EPYC)."]}}